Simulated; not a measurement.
{"formula": "InAlVCl6", "space_group": "P-31c", "property": "magnetic ground state among collinear orders", "method": {"name": "r²SCAN+U+rVV10 (U = 1 eV on V)", "program": "dft", "known_error": "On oxides and halides with a U in our tests, it told rightly whether a magnet has a net moment or is an antiferromagnet in 158 of 184, missed measured ordered moments by 0.3 μB on average, and gave an order to 10 of 11 that really have none. Its competing phases and elements may have used any of our builds. Put on one zero, their energies agreed within 0.13 meV per atom in nine of ten, but about one magnetic run in fifty ended in another state."}, "notes": ["The moments are spins alone, and a site's is that within a sphere whose radius is about 0.4 of its atom's shortest bond.", "In our tests on five chlorides and bromides, the gap in r²SCAN with a U was up to 1.5 eV too narrow.", "The nearest spins form triangles, whose three spins can't all be opposed. So a non-collinear order, which this search leaves out, may be lower."], "caution": "Some of these results are doubtful; see the notes after them.", "values": {"magnetic_order": "antiferromagnetic", "kind_of_order_is_decided_in_this_method": true, "net_moment_μB_per_formula_unit": 0.0, "site_moments_μB": {"V": [2.47, -2.47]}, "list_of_orders": [{"order": "the ground state's order (spins opposed in 2/3 of the V–V pairs at 6.24 Å and 1/3 at 7.88 Å)", "energy_meV_per_magnetic_atom": -1.3}, {"order": "spins opposed in 2/3 of the V–V pairs at 6.24 Å and half at 7.88 Å", "energy_meV_per_magnetic_atom": -1.3}, {"order": "spins opposed in 2/3 of the V–V pairs at 6.24 Å and 2/3 at 7.88 Å", "energy_meV_per_magnetic_atom": -1.3}, {"order": "spins opposed in none of the V–V pairs at 6.24 Å and all at 7.88 Å", "energy_meV_per_magnetic_atom": -0.1}, {"order": "parallel spins", "energy_meV_per_magnetic_atom": 0}]}, "structure": {"cell": {"a": 6.244, "c": 14.018}, "sites": [["In", "2b", 0, 0, 0], ["Al", "2c", "1/3", "2/3", 0.25], ["V", "2d", "2/3", "1/3", 0.25], ["Cl", "12i", 0.018, 0.3735, 0.1537]], "relaxed_in": "r²SCAN+U+rVV10 (U = 1 eV on V)", "starting_structure": "a calculated one from the Alexandria database"}, "ground_state": {"method": "r²SCAN+U+rVV10", "program": "dft", "energy_above_hull_meV_per_atom": 52}, "notes_on_the_results": {"notes": ["By their coarse meshes of k-points, the list's energies can be several meV off.", "Spins are opposed in 2/3 of the V–V pairs at 6.24 Å and in 1/3 at 7.88 Å. The spins form (100) layers 1.8 to 3.6 Å apart, two up and two down. With its spins parallel, the net moment is 3.00 μB per formula unit, which counts the spin outside the spheres too.", "This is the lowest state found from seven collinear starts. The list's distances and energies, per V, are from rougher runs with fewer k-points, on the structure relaxed from parallel spins. With the full k-points, and relaxed only where that promised a gain, this state lies 1.3 meV per V below parallel spins. Relaxing this order promised next to no gain, so its structure is the one to which the parallel start relaxed. The list leaves out further states, from −0.1 up."]}}